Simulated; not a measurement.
{"step": "Cu(hfac)* + O* → Cu* + CF3C(O)2CHC(CF3)O*", "abbreviations": {"hfac": "hexafluoroacetylacetonate, C5HO2F6"}, "face": "Cu(111)", "about": "Part of a network of reactions for the thermal atomic layer deposition of Cu on itself. The slab was cut from the crystal at rev-vdW-DF2's lattice (a = 3.608 Å), and is 6.2 Å thick, with its lowest 50% of atoms held. In rev-vdW-DF2's tests of this slab with Cl, CO and an adatom, a finer k-mesh than the energies' moved an energy of adsorption by up to 0.02 eV (1.4%), a wider cell (where the site was the same) by 0.03 eV (2.2%), and more held layers by 0.04 eV (3.0%), where the percentages are of those energies' mean size.", "method": "Plane-wave PAW DFT in our DFT code. rev-vdW-DF2 made the structures and vibrations, from starts that learned potentials proposed, and r²SCAN+rVV10, optB88-vdW and RPBE are single points on those structures. optB88-vdW is close kin to rev-vdW-DF2, so their agreement shows little, and RPBE has no dispersion, so it binds large fragments too weakly. A star marks what is adsorbed. Each fragment is alone in its cell on a clean face, where a film that grows is crowded and rough. Energies are electronic, with no zero-point energy unless they say so. The slab is Cu100, with its lowest 50 atoms held, in a cell of 1.41 nm² by 25 Å, with a dipole correction. Its k-mesh is 2×2 shifted for structures and 3×3 shifted for energies, which are extrapolated from a Gaussian smearing of 0.2 eV. Each energy had a search for lower electronic states. rev-vdW-DF2's also tested for a magnet, and the other methods have spin only where it found one. Wavenumbers are with the slab held still, so by the reduced mass the stretch of a bond to one of its atoms is too low, by up to about half where that atom is much the lighter. Reactants and products are each at their lowest found, and apart, from runs that aren't among those timed here. Atoms count as bonded within 1.22 times the sum of their covalent radii plus 0.1 Å, and hollows of different stacking aren't told apart.", "search": "The learned potential PET-MAD began 32 scans, and refined the lowest. Another learned potential climbed from 32 copies of the lowest tops. DFT tried 2 of the lowest paths, and a lower one may exist. Moves between sites and conformers are taken to be faster than the step. One calculator jumped between all these structures, which is the likely cause of any warning on its trajectory's energy.", "known_errors": ["Against 15 barriers of small molecules on Ru, Rh, Ir and NiAl, derived from measurements (three are those of functionals that match molecular beams, one of them RPBE), the mean absolute error was 0.41 eV (46% of the mean size) in rev-vdW-DF2, 0.50 (55%) in r²SCAN+rVV10, 0.35 (39%) in optB88-vdW and 0.16 (18%) in RPBE. On average rev-vdW-DF2 put the 7 from the gas 0.56 eV (77%) too low, the 5 splittings on the surface 0.29 eV (31%) too low and the 3 recombinations 0.28 eV (22%) too high. In rev-vdW-DF2, 29 differences between them of over 0.2 eV (0.87 on average) were 58% off, and 86% had the right sign. So rev-vdW-DF2 missed our pass mark (0.2 eV and 25%, with differences under 50% off and 85% right in sign). RPBE met it. Trends between faces are barely tested. No measured case had a halogen, a precursor or a large ligand, or was on Mo or a silicide.", "In all 26 whole reactions that were checked against tabulated enthalpies (of metal halides, carbonyls and RuO₄), all four methods put the way from the gaseous precursor to the film too far uphill, by a mean 1.6 to 1.9 eV a molecule (47% to 57% of the mean size). Their spread doesn't show this error, and how it's shared among the steps is unknown.", "A random 162 steps were searched again on PET-MAD alone, about three times as hard and from another seed. In rev-vdW-DF2 its top was over 0.1 eV lower (about 14% of a typical barrier) in 24, and that much higher in 11. Only 10 of the lower ones were converged saddles that lead to the products, and those were at most 0.5 eV lower.", "As a test of the program alone, VASP made r²SCAN+rVV10 single points on the same structures for 1099 steps of smaller fragments without spin. Its barriers differed from our DFT code's by a mean 0.004 eV (0.6% of their mean size), and by at most 0.03."], "outcome": "The top is a saddle that was converged on DFT's forces, with a negative curvature along its mode. DFT relaxations from its two sides gave the structures before and after it. Those could stop at 0.05 eV/Å, so either may be a shelf and no true minimum. It's the highest point of a path of several stages, not all of which DFT followed.", "top_above_the_reactants_eV": {"rev-vdW-DF2": 0.59, "r²SCAN+rVV10": 0.43, "optB88-vdW": 0.56, "RPBE": 1.45, "range": "1.02 eV, 135% of their mean size (0.16 eV without RPBE)"}, "reaction_energy_eV": {"rev-vdW-DF2": 0.52, "r²SCAN+rVV10": 0.34, "optB88-vdW": 0.5, "RPBE": 1.41, "range": "1.07 eV, 155% of their mean size (0.18 eV without RPBE)", "signs": "agree"}, "rates": {"about": "By transition-state theory, at kT/h over the highest in free energy of the top and the two sides, with no tunnelling, diffusion or count of equivalent paths. Where two fragments meet, a constant is per site, and is to be multiplied by both coverages. The adsorbate's atoms vibrate harmonically on a rigid slab, with imaginary modes and those under 50 cm⁻¹ raised to that, which understates the entropy of what is loosely bound.", "°C": [200, 300, 400], "forward": {"rev-vdW-DF2_zero_point_change_to_the_top_eV": -0.02, "rev-vdW-DF2_prefactor_over_the_top_at_300_°C_per_s": "3.3e+11", "log10_rate_constant_per_s": {"rev-vdW-DF2": [5.5, 6.5, 7.3], "r²SCAN+rVV10": [7.2, 7.9, 8.5], "optB88-vdW": [5.8, 6.8, 7.5], "RPBE": [-3.7, -1.1, 0.8], "range": [10.9, 9.0, 7.7], "range_without_RPBE": [1.7, 1.4, 1.2]}}, "backward": {"rev-vdW-DF2_zero_point_change_to_the_top_eV": -0.01, "rev-vdW-DF2_prefactor_over_the_top_at_300_°C_per_s": "2.6e+12", "log10_rate_constant_per_s": {"rev-vdW-DF2": [11.8, 11.9, 12.0], "r²SCAN+rVV10": [11.6, 11.7, 11.8], "optB88-vdW": [11.9, 12.0, 12.1], "RPBE": [12.1, 12.1, 12.2], "range": [0.5, 0.4, 0.4], "range_without_RPBE": [0.3, 0.3, 0.3]}}}, "in_rev-vdW-DF2": {"apart": {"Cu(hfac)*": "Cu to 3 Cu", "O*": "O to 3 Cu", "Cu*": "Cu to 3 Cu", "CF3C(O)2CHC(CF3)O*": "O to 3 Cu; O to 2 Cu (×2)"}, "along_the_path": {"before": {"eV_against_the_top_on_the_structures_mesh": -0.27, "parting_Cu1–O7_Å": 1.95, "forming_C6–O16_Å": 1.41, "bonded": "Cu to 3 Cu; O to 2 Cu (×2); O to 1 Cu"}, "top": {"eV_against_the_top_on_the_structures_mesh": 0.0, "parting_Cu1–O7_Å": 2.54, "forming_C6–O16_Å": 1.42, "bonded": "Cu to 4 Cu; O to 2 Cu (×3)"}, "after": {"eV_against_the_top_on_the_structures_mesh": -0.04, "parting_Cu1–O7_Å": 3.33, "forming_C6–O16_Å": 1.43, "bonded": "Cu to 3 Cu; O to 2 Cu (×3)"}}, "at_the_top": {"bonds_to_the_slab_Å": {"Cu1–Cu(s)": [2.31, 2.39, 2.66, 2.77], "O2–Cu(s)": [1.99, 2.08], "O7–Cu(s)": [1.99, 2.2], "O16–Cu(s)": [1.96, 2.11]}, "own_bonds_Å": {"O2–C3": 1.34, "C3–C4": 1.35, "C4–C6": 1.51, "C6–O7": 1.41, "C6–C8": 1.56, "C8–F9": 1.35, "C8–F10": 1.36, "C8–F11": 1.35, "C3–C12": 1.52, "C12–F13": 1.37, "C12–F14": 1.35, "C12–F15": 1.36, "C6–O16": 1.42}, "bader_charge_e": -1.7, "bader_charges_e": {"Cu1": 0.18, "O2": -1.14, "C3": 0.59, "C4": -0.01, "C6": 1.01, "O7": -1.05, "C8": 1.74, "F9": -0.63, "F10": -0.65, "F11": -0.63, "C12": 1.72, "F13": -0.63, "F14": -0.63, "F15": -0.63, "O16": -1.03}, "work_function_eV": {"clean": 5.04, "with_it": 5.38}, "d_band_centre_of_the_bonded_atoms_when_clean_eV": -2.45, "largest_move_of_a_slab_atom_Å": 0.23, "wavenumbers_cm-1": "40i 24 35 39 45 56 79 94 103 105 148 170 182 210 240 271 287 303 335 345 407 441 450 479 511 523 553 587 628 644 675 710 773 780 845 885 971 1013 1039 1094 1105 1122 1134 1197 1253 1327 1621 3123", "structure_Å": "Cu1 0.00 0.00 1.81; O2 3.55 -0.64 1.53; C3 3.64 -1.15 2.76; C4 2.99 -2.23 3.25; H5 3.19 -2.53 4.27; C6 2.03 -3.07 2.44; O7 1.12 -2.28 1.71; C8 1.18 -3.93 3.44; F9 0.47 -3.13 4.28; F10 0.29 -4.72 2.79; F11 1.96 -4.73 4.19; C12 4.61 -0.35 3.63; F13 5.87 -0.39 3.11; F14 4.67 -0.79 4.90; F15 4.25 0.96 3.66; O16 2.73 -3.98 1.61; Cu(s) -0.55 -1.01 -0.19; Cu(s) -1.66 1.21 0.12; Cu(s) 2.01 -0.97 0.18; Cu(s) 0.86 1.27 -0.02; Cu(s) 4.79 -0.97 0.00; Cu(s) 0.73 -3.21 -0.01; Cu(s) 2.13 -5.39 0.16; Cu(s) 3.53 -3.20 -0.01"}}, "notes": ["Whatever has over nine atoms other than H is in a wider cell than the rest. Each energy is taken against its own cell's clean slab."], "run_times": ["a search for a fragment's poses with the learned potential PET-MAD (115 atoms): 1,420 s on 16 vCPUs (AMD EPYC).", "a search for a step's saddles with the learned potential PET-MAD (116 atoms): 3,574 s on 16 vCPUs (AMD EPYC).", "rev-vdW-DF2 search for a saddle and its ends in our DFT code, with the learned potential PET-MAD choosing the steps (116 atoms): 4,893 s on 16 vCPUs (Intel Xeon).", "rev-vdW-DF2 relaxation of a slab in our DFT code (100 atoms): 52 s on 16 vCPUs (AMD EPYC).", "rev-vdW-DF2 single point on a slab in our DFT code, with a search for lower electronic states, 3 runs (100 to 116 atoms): 39 to 812 s each on 16 vCPUs (AMD EPYC, Intel Xeon).", "r²SCAN+rVV10 single point on a slab in our DFT code, with a search for lower electronic states, 2 runs (100 to 116 atoms): 264 to 1,065 s each on 16 vCPUs (AMD EPYC, Intel Xeon).", "optB88-vdW single point on a slab in our DFT code, with a search for lower electronic states, 2 runs (100 to 116 atoms): 194 to 318 s each on 16 vCPUs (Intel Xeon).", "RPBE single point on a slab in our DFT code, with a search for lower electronic states, 2 runs (100 to 116 atoms): 97 to 118 s each on 16 vCPUs (AMD EPYC, Intel Xeon).", "searches for saddles and their ends with a learned potential, and not DFT (116 atoms): 43 s on one shared H100.", "rev-vdW-DF2 force constants of an adsorbate by finite differences in our DFT code, 3 runs (116 atoms): 1,121 to 2,621 s each on 16 vCPUs (AMD EPYC, Intel Xeon)."]}